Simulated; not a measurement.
{"fragment": "CH3C(CH)CH3", "formula": "C4H7", "face": "Rh(111)", "about": "Part of a network of reactions for the thermal atomic layer deposition of Rh on itself. The slab was cut from the crystal at rev-vdW-DF2's lattice (a = 3.811 Å), and is 6.6 Å thick, with its lowest 50% of atoms held. In rev-vdW-DF2's tests of this slab with Cl, CO and an adatom, a finer k-mesh than the energies' moved an energy of adsorption by up to 0.01 eV (0.6%), a wider cell (where the site was the same) by 0.04 eV (2.1%), and more held layers by 0.06 eV (3.0%), where the percentages are of those energies' mean size. The clean slab has no moment in rev-vdW-DF2, but r²SCAN+rVV10 has a magnetic state that is 3 meV an atom lower, which isn't used.", "method": "Plane-wave PAW DFT. rev-vdW-DF2 made the structures and vibrations, from starts that learned potentials proposed, and r²SCAN+rVV10, optB88-vdW and RPBE are single points on those structures. optB88-vdW is close kin to rev-vdW-DF2, so their agreement shows little, and RPBE has no dispersion, so it binds large fragments too weakly. A star marks what is adsorbed. Each fragment is alone in its cell on a clean face, where a film that grows is crowded and rough. Energies are electronic, with no zero-point energy unless they say so. The slab is Rh64, with its lowest 32 atoms held, in a cell of 1.01 nm² by 25 Å, with a dipole correction. Its k-mesh is 2×2 shifted for structures and 3×3 shifted for energies, which are extrapolated from a Gaussian smearing of 0.2 eV. Each energy had a search for lower electronic states. rev-vdW-DF2's also tested for a magnet, and the other methods have spin only where it found one. Free molecules and solids were relaxed in rev-vdW-DF2 too, in cells and meshes of their own, and each method has one cutoff for them and the slab. Atoms count as bonded within 1.22 times the sum of their covalent radii plus 0.1 Å, and hollows of different stacking aren't told apart. Wavenumbers are with the slab held still, so by the reduced mass the stretch of a bond to one of its atoms is too low, by up to about half where that atom is much the lighter.", "search": "The learned potential PET-MAD relaxed 112 starts, which were made by docking it at random sites. It then tried 64 changes to the lowest. Another learned potential relaxed 144 more starts. DFT relaxed 3 of the proposed structures.", "known_errors": ["Against 9 binding energies of H, O and small molecules on Ru, Rh and Ir, derived from measurements, the mean absolute error was 0.33 eV (29% of the mean size) in rev-vdW-DF2, 0.49 (43%) in r²SCAN+rVV10, 0.33 (29%) in optB88-vdW and 0.29 (25%) in RPBE. In rev-vdW-DF2, all of them were too strong. RPBE's error is mostly that of NH₃ and two alkanes, which it binds too weakly or not at all. In rev-vdW-DF2, 7 differences between them of over 0.2 eV (0.61 on average) were 25% off, and 100% had the right sign. So rev-vdW-DF2 missed our pass mark (0.2 eV and 25%, with differences under 50% off and 85% right in sign). Trends between faces are barely tested. No measured case had a halogen, a precursor or a large ligand, or was on Mo or a compound.", "A random 75 early fragments were searched again, about three times as hard and from another seed. In rev-vdW-DF2 that found a state over 0.1 eV lower (3% of a mean formation energy) in 6 of them, by at most 0.8 eV. The larger ones among them had had about 50 to 65 starts on PET-MAD, where later ones have 112."], "formation_energy_eV": {"reaction": "4 CH4(g) → CH3C(CH)CH3* + 4.5 H2(g)", "rev-vdW-DF2": 2.37, "r²SCAN+rVV10": 2.51, "optB88-vdW": 2.44, "RPBE": 3.97, "range": "1.60 eV, 57% of their mean size (0.14 eV without RPBE)", "signs": "agree"}, "in_rev-vdW-DF2": {"bonded": "C to 3 Rh; H to 1 Rh; C to 1 Rh", "bonds_to_the_slab_Å": {"C1–Rh(s)": [2.0, 2.12, 2.21], "H2–Rh(s)": [1.87], "C3–Rh(s)": [2.21]}, "own_bonds_Å": {"C1–H2": 1.18, "C1–C3": 1.44, "C3–C4": 1.51, "C3–C8": 1.51}, "bader_charge_e": -0.19, "bader_charges_e": {"C1": -0.31, "C3": -0.03, "C4": 0.02, "C8": 0.02}, "work_function_eV": {"clean": 5.43, "with_it": 4.67}, "d_band_centre_of_the_bonded_atoms_when_clean_eV": -1.77, "largest_move_of_a_slab_atom_Å": 0.13, "wavenumbers_cm-1": "73 111 141 212 217 249 264 355 413 445 557 703 808 909 946 1005 1021 1120 1235 1294 1335 1352 1374 1403 1419 1432 2180 2810 2901 2910 2969 2990 2996", "poses_and_their_eV_above_it_on_the_structures_mesh": [["C to 3 Rh; H to 1 Rh; C to 1 Rh", 0.0], ["C to 3 Rh; H to 1 Rh; C to 1 Rh", 0.02], ["C to 2 Rh; C to 1 Rh", 0.15]], "structure_Å": "C1 0.00 0.00 1.47; H2 -0.12 -1.12 1.81; C3 0.97 0.69 2.27; C4 0.67 2.06 2.83; H5 0.20 1.96 3.83; H6 -0.05 2.63 2.21; H7 1.59 2.66 2.95; C8 1.92 -0.11 3.13; H9 2.89 0.41 3.21; H10 1.51 -0.22 4.15; H11 2.11 -1.11 2.71; Rh(s) 0.08 -1.69 0.05; Rh(s) -1.29 0.69 0.11; Rh(s) 1.47 0.72 0.12"}, "run_times": ["a search for a fragment's poses with the learned potential PET-MAD (75 atoms): 379 s on 16 vCPUs (AMD EPYC).", "relaxations with a learned potential, and not DFT (75 atoms): 6 s on one shared H100.", "rev-vdW-DF2 relaxation of a slab, 4 runs (64 to 75 atoms): 27 to 136 s each on 16 vCPUs (AMD EPYC).", "rev-vdW-DF2 single point on a slab, with a search for lower electronic states, 3 runs (64 to 75 atoms): 18 to 406 s each on 16 vCPUs (AMD EPYC).", "r²SCAN+rVV10 single point on a slab, with a search for lower electronic states, 2 runs (64 to 75 atoms): 101 to 235 s each on 16 vCPUs (AMD EPYC).", "optB88-vdW single point on a slab, with a search for lower electronic states, 2 runs (64 to 75 atoms): 40 to 101 s each on 16 vCPUs (AMD EPYC).", "RPBE single point on a slab, with a search for lower electronic states, 2 runs (64 to 75 atoms): 29 to 64 s each on 16 vCPUs (AMD EPYC).", "rev-vdW-DF2 force constants of an adsorbate by finite differences in the DFT code, 2 runs (75 atoms): 518 to 705 s each on 16 vCPUs (AMD EPYC)."]}